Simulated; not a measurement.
{"formula": "Ti12ZnIn3", "space_group": "P4/mmm", "property": "Bader charges", "method": {"name": "r²SCAN, with Bader's analysis of the density", "program": "our DFT code", "known_error": "In our tests on over 100 crystals, our DFT code's and VASP's mean charges of an element differed by 0.01 e in the median, and by about 0.3 e at most, in perchlorates, where our DFT code's match a calculation with all the electrons."}, "notes": ["Sites are numbered by element in the order of the structure's list, and are given only where an element's atoms differ by 0.05 e or more.", "A Bader charge is not an oxidation state: in a salt it's usually smaller, and in an alloy it also counts how the atoms share the space.", "Our own script averages the atoms' charges, and gives any maximum of the density on a bond between two like atoms of a non-metal or metalloid to those atoms.", "The remaining notes are on the crystal's structure and ground state.", "r²SCAN can give a metal moments that are too large, or that the real one lacks, and can choose the wrong order."], "caution": "Some of these results are doubtful; see the notes after them.", "values": {"mean_charges_e": null}, "structure": {"cell": {"a": 4.182, "c": 16.628}, "sites": [["Ti", "1a", 0, 0, 0], ["Ti", "1b", 0, 0, 0.5], ["Ti", "2g", 0, 0, 0.2433], ["Ti", "4i", 0, 0.5, 0.1163], ["Ti", "4i", 0, 0.5, 0.3719], ["Zn", "1c", 0.5, 0.5, 0], ["In", "1d", 0.5, 0.5, 0.5], ["In", "2h", 0.5, 0.5, 0.2445]], "relaxed_in": "r²SCAN", "starting_structure": "a calculated one from the Alexandria database"}, "ground_state": {"method": "r²SCAN", "program": "our DFT code", "energy_above_hull_meV_per_atom": 14, "magnetic_order": "ferromagnetic"}, "notes_on_the_results": {"notes": ["A run for this analysis departs from the ground state's: the energy differs by over 25 meV per atom and a moment differs by 2.29 μB. So one of the two isn't converged, or they are in different states. For that reason its figures, which follow, don't count as the crystal's values.", "Bader charges, in e, as each element's mean: Ti +0.54, Zn −1.62 and In −1.62.", "Where an element's atoms differ, their charges by site are: Ti1 +0.41, Ti2 +0.52, Ti3 +0.56, Ti4 +0.56 and Ti5 +0.55.", "The atoms' regions have mean volumes, in Å³, of: Ti 15.4, Zn 22.6 and In 27.9."]}, "run_times": {"this_property": ["Our DFT code, r²SCAN single point with Bader charges (16 atoms, 726 k-points, spin-polarised): 9.2 min on 32 vCPUs (AMD EPYC)."]}}